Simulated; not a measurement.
{"property": "XPS core-level shifts at a defect", "host": "zinc-blende ZnS", "formula": "ZnS", "space_group": "F-43m", "defect": "Na on a site of Zn next to a vacancy of S", "symbol": "Na_Zn–v_S(+1)", "charge": 1, "series": ["Core-level shifts of Na in zinc-blende ZnS", "Core-level shifts of the host's atoms around a guest on a site of Zn next to a vacancy of S in zinc-blende ZnS"], "method": "Every value is calculated by DFT, and not measured, in the plane-wave PAW program VASP 6.6.1. The cell has 216 sites, on a lattice from r²SCAN in our DFT code, with one mean-value k-point, a cutoff of 320 eV, a finer grid for the density than usual and the PAW files Na_pv, S_GW and Zn. The start is the lowest state of this charge in an earlier search of many sites, shapes and spins, in r²SCAN and HSE06. Its relaxation is in the meta-GGA r²SCAN, as a closed shell. That state's bonds, charges and core levels are used to choose at most three atoms, within 5.5 Å of the defect. On that structure, r²SCAN, the screened hybrid HSE06 and the GGA PBEsol give each one's binding energy as the difference of two total energies (ΔSCF), without and with a whole core hole. Its electron leaves the cell, the valence electrons relax, and the atoms and the other core electrons are held. The hole has no spin, and there is no spin–orbit coupling. Such an energy holds a constant of the PAW file, so only its shift is given, from a reference in the same supercell. Our own code aligns each cell with the perfect one by its far atoms' core levels, and takes out the potential of a charged defect's images, as Kumagai and Oba's point charges (Phys. Rev. B 89, 195205) in the crystal's calculated static permittivity. Bader charges are from critic2, with the smooth valence density summed in the whole density's basins, so they can differ from all-electron ones. The warm-ups start from neutral atoms' density, which in a charged cell draws a harmless warning from VASP's mixer (BRMIX).", "definitions": "A positive shift is to a higher binding energy. It's that between two peaks of one sample, with one Fermi level, in the limit of few defects. A defect that moves the Fermi level also moves all the peaks together, which isn't counted. A charged defect's own potential is counted, with no screening by free carriers or by a nearby defect of the other sign. The initial-state part is from the Kohn–Sham core level in the ground state, and the screening part is the rest, which is negative where the electrons screen the hole better than at the reference. The final state is the one that an SCF with a closed shell reached, and there are no satellites, widths or intensities. Few atoms lie beside a dilute defect, so a shift doesn't show that its peak could be seen. A small v is a vacancy.", "lab_check": "This method missed its lab check, whose mark was a mean miss of 25%. On 36 shifts of a host's atom with one or two known bonds changed, r²SCAN's mean miss was 0.63 eV, or 56% of the measured shifts' mean size (59% in HSE06 and 52% in PBEsol). Of the 34 that were measured at 0.3 eV or more, it gave 33 the right sign and 1 almost no shift, but it gave the smaller shift of Si–H in silicon the wrong sign. All are lines of O, C, Si, Ge or As, so no metal's line was checked, and none was measured at a lone defect in a bulk crystal. They are of the same bond at a surface, at an interface or in a film, where its strain, screening and charge differ. Our shift was too large in 13 of the 14 where our defect was charged (mostly O–H), and too small in 15 of the 22 where it was neutral. On 6 shifts between two forms of a guest, mostly in heavily doped or implanted samples, r²SCAN's mean miss was 2.55 eV (89%), with every sign right. Most of that miss is from two shifts in SiO₂ between forms of opposite charge, which it made about 2.5 times too large.", "known_error": "In our tests in r²SCAN, a cell about twice as large moved 35 shifts at 16 charged defects by a mean 0.02 eV (1.5% of their mean size) and at most 0.08, and 12 shifts at 6 neutral ones by a mean 0.04 eV (6%) and at most 0.15, at a deep defect in silicon. A cutoff of 600 eV with harder PAW files for the light elements moved 20 shifts by a mean 0.01 eV (0.7%). Like atoms' core levels in the perfect cells differ by up to 0.04 eV, and mostly by under 0.01, so a shift of under 0.1 eV means little. Searching 61 defects again, with three times the random moves, found a lower state at 7 of their 183 stable charges (4%).", "notes": ["In our tests on a few gas molecules, the frozen core of this PAW file for S made S 2p shifts about 6% larger than all-electron ΔSCF's in PySCF."], "lines": [{"line": "Na 1s", "atom": "Na1", "which": "the defect's own Na", "neighbours_in_r²SCAN": "3 S at 2.63 Å", "Bader_charge_in_r²SCAN_e": 0.85, "against": "the line of Na_Zn(-1) in the same crystal", "shift_eV": {"r²SCAN": 2.48, "HSE06": 2.56, "PBEsol": 2.36}, "agreement_between_methods": "The three methods agree on the sign. They span 0.20 eV, or 8% of their mean size.", "parts_in_r²SCAN_eV": {"initial_state": 2.2, "screening": 0.28}, "alignment_and_images_included_in_r²SCAN_eV": 0.53, "reference_sites_in_r²SCAN": [{"neighbours": "4 S at 2.55 to 2.56 Å", "Bader_charge_e": 0.82}]}, {"line": "S 2p", "atom": "S4", "which": "the S whose bonds the defect changes most, or one of several such, which is on or near a site of its own, 2.6 Å from the nearest part of the defect", "neighbours_in_r²SCAN": "3 Zn at 2.28 to 2.30 Å and 1 Na at 2.63 Å", "Bader_charge_in_r²SCAN_e": -1.01, "against": "the line of S in the perfect crystal", "shift_eV": {"r²SCAN": -0.29, "HSE06": -0.3, "PBEsol": -0.27}, "agreement_between_methods": "The three methods agree on the sign. They span 0.03 eV, or 10% of their mean size.", "parts_in_r²SCAN_eV": {"initial_state": -0.4, "screening": 0.11}, "alignment_and_images_included_in_r²SCAN_eV": 0.23, "reference_sites_in_r²SCAN": [{"neighbours": "4 Zn at 2.33 Å", "Bader_charge_e": -0.94}]}, {"line": "Zn 2p", "atom": "Zn5", "which": "the Zn whose bonds the defect changes most, or one of several such, which is on or near a site of its own, 3.0 Å from the nearest part of the defect", "neighbours_in_r²SCAN": "3 S at 2.24 to 2.25 Å", "Bader_charge_in_r²SCAN_e": 0.89, "against": "the line of Zn in the perfect crystal", "shift_eV": {"r²SCAN": 1.13, "HSE06": 1.17, "PBEsol": 1.05}, "agreement_between_methods": "The three methods agree on the sign. They span 0.12 eV, or 11% of their mean size.", "parts_in_r²SCAN_eV": {"initial_state": 1.15, "screening": -0.02}, "alignment_and_images_included_in_r²SCAN_eV": 0.23, "reference_sites_in_r²SCAN": [{"neighbours": "4 S at 2.33 Å", "Bader_charge_e": 0.94}]}], "structure_in_r²SCAN": {"shape": "One Na lies 0.56 Å from a 4-fold site of Zn, with 3 S at 2.63 Å. A 4-fold site of S is empty, 1.77 Å from the Na.", "largest_force_eV_per_Å": 0.01, "triplet_above_the_closed_shell_at_this_structure_and_k_point_eV": 2.66, "nearest_and_most_shifted_atoms": {"columns": "atom, x, y and z (Å from the defect's middle), Bader charge (e), and initial-state shift (eV; Na 1s, S 2p and Zn 2p) from its own site in the perfect crystal, or for one of the defect's own atoms from its reference", "rows": ["Na1 0.511 0.511 -0.511 +0.85 +2.20", "S2 2.207 2.207 0.561 -1.01 -0.40", "S3 -0.561 2.208 -2.208 -1.01 -0.40", "S4 2.208 -0.561 -2.208 -1.01 -0.40", "Zn5 -2.226 1.215 2.225 +0.89 +1.15", "Zn6 1.215 -2.226 2.226 +0.89 +1.15", "Zn7 -2.226 -2.226 -1.214 +0.89 +1.15", "S8 -0.536 -3.224 3.224 -0.93 +0.66", "S9 -3.224 -0.536 3.224 -0.93 +0.66", "S10 -3.224 -3.224 0.536 -0.93 +0.66", "S11 -0.476 2.212 3.216 -0.94 +0.58", "S12 2.212 -0.475 3.216 -0.94 +0.58", "S13 2.212 -3.216 0.475 -0.94 +0.58", "S14 -3.216 2.212 0.475 -0.94 +0.58", "S15 -0.475 -3.216 -2.212 -0.94 +0.58", "S16 -3.216 -0.475 -2.212 -0.94 +0.58"]}, "references": {"Na_Zn(-1)": "One Na lies on a 4-fold site of Zn, with 4 S at 2.55 to 2.56 Å."}, "primitive_cell_Å": ["2.6951 -2.6951 0.0000", "-2.6951 0.0000 -2.6951", "2.6951 2.6951 0.0000"], "supercell_matrix": [[-3, 0, 3], [-3, 0, -3], [-3, -6, -3]], "nearest_image_Å": 16.2}, "run_times": ["r²SCAN relaxation in VASP, with core levels and a triplet's single point, 2 runs (215 to 216 atoms): 1,326 to 2,679 s each on 16 vCPUs (AMD EPYC).", "r²SCAN relaxation of the perfect cell in VASP, with core levels (216 atoms): 794 s on 16 vCPUs (Intel Xeon).", "r²SCAN single point in VASP, and its Bader charges in critic2, 3 runs (215 to 216 atoms): 1,096 to 1,604 s each on 16 vCPUs (AMD EPYC, Intel Xeon).", "r²SCAN single points without a core hole and with each, in VASP, from a semilocal warm-up, 4 runs (215 to 216 atoms): 1,336 to 4,779 s each on 16 vCPUs (AMD EPYC, Intel Xeon).", "HSE06 single point without a core hole, in VASP, from a semilocal warm-up, 3 runs (215 to 216 atoms): 3,442 to 4,159 s each on 16 vCPUs (AMD EPYC, Intel Xeon).", "HSE06 single point with a core hole, in VASP, from a semilocal warm-up, 6 runs (215 to 216 atoms): 3,195 to 4,261 s each on 16 vCPUs (AMD EPYC, Intel Xeon).", "PBEsol single points without a core hole and with each, in VASP, from a semilocal warm-up, 4 runs (215 to 216 atoms): 729 to 1,604 s each on 16 vCPUs (AMD EPYC, Intel Xeon).", "PBEsol single point without a core hole, in VASP, from a semilocal warm-up (216 atoms): 475 s on 16 vCPUs (AMD EPYC)."]}